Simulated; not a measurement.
{"formula": "YCuSnS3", "space_group": "Pnma", "property": "point defect", "of": {"defect": "Y vacancy"}, "method": {"name": "r²SCAN supercell at one k-point, searched from several starting structures in PBEsol, corrected for its size, and set against HSE06's band edges", "program": "VASP 6.6.1, with our DFT code for the band edges and the permittivity, and pydefect 0.10.1 for the correction"}, "notes": ["Charges from +1 to −3 were calculated, in a supercell of 72 atoms whose images lie 10.3 Å apart. There, at one mean-value k-point, away from Γ, VASP relaxed 30 defect structures with PBEsol, and then, with r²SCAN, the best at each charge that the defect held. A relaxation stops, often at its first step in the second functional, once it is predicted to gain under 4 meV more in the first or 8 meV in the second, and that gain is counted. One that runs out of steps may have up to 50 meV left. The size correction (after Kumagai and Oba) uses a static permittivity taken as 66 to over 200 by axis. In our DFT code's perturbation theory with r²SCAN a polar vibration is imaginary, at 61i cm⁻¹, so the crystal has no static permittivity of its own, and that vibration is taken as real and very soft.", "The band edges are HSE06's, by our DFT code, 2.2 eV apart. Aligned by the mean electrostatic potential, HSE06's valence-band top lies 0.45 eV below r²SCAN's, and its conduction-band bottom 0.09 eV above r²SCAN's, whose gap is 1.62 eV with the supercell's settings. These values leave out spin–orbit coupling, which narrows the ground state's gap by 0.04 eV. Unless it is said below, a deep level stays put while those edges move, so its depth changes by that edge's shift.", "Only the nearest neighbours are listed, so longer bonds may be left out.", "The remaining notes are on the crystal's structure and ground state.", "r²SCAN puts Cu's and Ag's filled d levels too high, so such a compound's gap is typically 0.6 to 1.1 eV too narrow, and can close."], "caution": "Some of these results are doubtful; see the notes after them.", "values": {"stable_charges": null, "transition_levels": null, "formation_energy_with_fermi_level_at_valence_band_top_eV": null, "formation_energy_with_fermi_level_in_mid_gap_eV": null}, "structure": {"cell": {"a": 10.251, "b": 3.903, "c": 12.765}, "sites": [["Y", "4c", 0.0214, 0.25, 0.2347], ["Cu", "4c", 0.2324, 0.25, 0.7219], ["Sn", "4c", 0.2939, 0.25, -0.0044], ["S", "4c", 0.0452, 0.25, 0.6177], ["S", "4c", 0.2638, 0.25, 0.3287], ["S", "4c", 0.4011, 0.25, 0.6046]], "relaxed_in": "r²SCAN", "starting_structure": "a calculated one from the Open Quantum Materials Database"}, "ground_state": {"method": "r²SCAN", "program": "our DFT code", "energy_above_hull_meV_per_atom": 46, "magnetic_order": "none"}, "notes_on_the_results": {"notes": ["By its imaginary polar vibration the perfect crystal would distort at 0 K, and these numbers are for the undistorted form.", "The defect's levels aren't settled, since at a charge of −1 and −3 the whole cell rearranged. Started from the same rearrangement, the perfect supercell falls by 0.32 eV in PBEsol, so at the search's rough settings the crystal itself isn't stable.", "The study goes on without counting those runs of the defect, so none of the numbers below is settled. That leaves no calculated state at a charge of −1 and −3, though one there may be stable. It may lie far lower, so any formation energy below may be far too high, and any charge beyond those that were calculated is a guess. Started from the distortion around one of the defect's states, the perfect supercell falls by 0.30 eV in PBEsol, and each state's energy may hold a gain of that kind. As the Fermi level rises through the gap, the defect's charge goes from +1 to 0. (+1/0) isn't settled: at a charge of 0, not every starting structure settled in the search for a distortion that traps its electron. It isn't known whether the defect can turn negative.", "At a charge of +1, one S atom nearby moves 1.9 Å towards the site, and then has 1 S at 2.06 Å and 2 Cu at 2.33 to 2.40 Å.", "Formation energy, not settled: 3.05 eV with the Fermi level in mid-gap (1.97 eV at the valence-band top and 4.13 eV or less at the conduction-band bottom), under the conditions of growth that favour the defect most, with a chemical potential, counted from the element at 0 K, of −4.77 eV for Y, in equilibrium with elemental Cu, solid SnS from the Materials Project, solid Y₂S₃ (structure by analogy) and solid Cu₃SnS₄ from Alexandria. These energies put the crystal 46 meV per atom above its competing phases of other formulas, so it is taken as level with them, which narrows the chemical potentials' range or fixes them.", "At a charge of +1, 0 and −1 at least one starting structure didn't settle, or rearranged the whole cell, and is left out. At a charge of −1 or above, the vacancy's holes can bond the anions around it in many ways. So further starting structures brought those anions together, or moved one towards the empty site. The most promising new structures, if any, were also relaxed in r²SCAN, and count where it finds them clearly lower. A still lower one isn't ruled out.", "These further numbers aren't settled. States at a charge of −1 and −3 aren't counted, since the whole cell rearranged. If they are counted, then by r²SCAN's own states, at +1, −1 and −3, the charge is −3 throughout the gap, and the uncounted state at a charge of −1 misses being stable by 0.41 eV. A rearranged cell's energy may include the 0.32 eV that the perfect supercell gains too. The formation energy in mid-gap is then −1.51 eV, under the conditions of growth that favour the defect most. At a charge of 0 the search for a trapped electron found one that is bound by 1.24 eV, but its level reached the gap's other edge, where this method can't follow it. The distortion that traps the electron costs 0.62 eV, so that its light would peak at 0.31 eV. With a calculated band mass of 1.2 free-electron masses, a hydrogen-like model would bind the electron at a charge of 0 by under 0.01 eV."], "on_the_method": {"known_error": "This sort of defect wasn't checked systematically, but donors' levels deeper than 0.1 eV were 0.4 eV from measured ones on average, and anion vacancies' 0.6 eV; formation energies were 0.5 eV off for Schottky and Frenkel pairs, nearly all in halides, and a like calculation of neutral oxygen vacancies was 0.8 eV off."}}, "run_times": {"this_property": ["Our DFT code, r²SCAN single point (24 atoms, 20 k-points): 19 s on 4 vCPUs (Intel Xeon).", "Our DFT code, r²SCAN single point (24 atoms, 84 k-points): 11 s on 16 vCPUs (Intel Xeon).", "Our DFT code, HSE06 single point with band energies (24 atoms, 24 k-points, bands at 3 k-points): 1.9 min on 32 vCPUs (AMD EPYC).", "Our DFT code, r²SCAN single point with band energies (24 atoms, 48 k-points, bands at 4 k-points): 36 s on 4 vCPUs (Intel Xeon).", "Our DFT code, r²SCAN DFPT Γ-point phonons, permittivity and Born charges with their ground state (24 atoms, 40 k-points, further k-points of its own for the field's response): 8.8 min on 16 vCPUs (Intel Xeon).", "pydefect, finite-size charge corrections, 36 runs: 2 to 4 s each on 4 vCPUs, summing to 77 s.", "Its runs, timed or not, include those on the perfect crystal, and any on an element, but not those behind its hull of competing phases."]}}